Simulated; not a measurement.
{"formula": "SrCr2As2", "space_group": "I4/mmm", "property": "magnetic moments under pressure", "method": {"name": "r²SCAN, from cells of slightly less and more volume with the shape and atoms relaxed, at 0 K", "program": "dft", "known_error": "In our tests of r²SCAN on three strongly magnetic metals, the net moment's fall with pressure was within 12% of the measured one in two of them, but three times too small in YFe₂, and in 29 crystals whose d ln m/d ln V was 1 or more, another meta-GGA found no magnetic order in half, and typically differed by a factor of two in the rest."}, "notes": ["r²SCAN can give V, Cr or Mn moments that are too large, or that the real metal lacks, and may then make it far too soft. In one test, on ten metals in which a third or more of the atoms were of those elements and had at least 1 μB, three bulk moduli were 24 to 43% below the measured ones, and the rest within 18%.", "The remaining notes are on the crystal's structure and ground state.", "r²SCAN can give a metal moments that are too large, or that the real one lacks, and can choose the wrong order.", "r²SCAN's large moments on Cr made several metals' volumes over 5% too large in our tests."], "structure": {"cell": {"a": 4.099, "c": 12.428}, "sites": [["Sr", "2a", 0, 0, 0], ["Cr", "4d", 0, 0.5, 0.25], ["As", "4e", 0, 0, 0.3677]], "relaxed_in": "r²SCAN", "starting_structure": "a calculated one from the Materials Project"}, "values": {"log_moment_slope_with_log_volume": 0.45, "hydrostatic_bulk_modulus_GPa": 57.5}, "ground_state": {"method": "r²SCAN", "program": "dft", "energy_above_hull_meV_per_atom": 0, "magnetic_order": "antiferromagnetic"}, "notes_on_the_results": {"notes": ["With 2% less and more volume (steps of 0.02 in ln V), and the shape and atoms relaxed, in the same magnetic order, the pressure changes by +1.20 and −1.10 GPa, which is a bulk modulus of 57.5 GPa. Each 1% of volume changes a by 0.29% and c by 0.43%.", "The integral of the spin density's size, which is 1.51 μB per atom, changes by −0.92% when squeezed and by +0.87% when stretched, so d ln m/d ln V is 0.45."]}, "run_times": {"this_property": ["r²SCAN relaxation in a fixed cell, 7 runs (10 atoms, 432 k-points, spin-polarised): from 11 s (2 steps) to 32 s (3 steps) on 16 vCPUs, summing to 2.1 min."]}}